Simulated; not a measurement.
{"formula": "InGaVF6", "space_group": "P312", "property": "electronic permittivity and Born charges", "method": {"name": "HSE06 perturbation theory, with the ions held, on the structure from r²SCAN+U (U = 1 eV on V), in its magnetic order and averaged over that order's domains", "program": "dft", "known_error": "In our tests of HSE06 on 15 magnetic insulators, beside four in which it gave no value or didn't finish, the electronic permittivity was typically 6% from the measured one, and no crystal's mean error was much over 10%, except in two compounds of Eu, whose values were 20 and 51% too high."}, "notes": ["The indices and the reflectance, at normal incidence, hold well below the gap and above the vibrations, and the polarisability is by Clausius and Mossotti's relation. A single permittivity is a mean over directions, and the single index and the reflectance follow from the mean electronic permittivity. The principal indices are listed lowest first, and the birefringence is their spread.", "Tensors have x along a and y in the plane of a and b, and a Born tensor is that of the atom at its site's listed position, with a row for each direction of the field.", "The structure's stability wasn't tested in HSE06.", "The remaining notes are on the crystal's structure and ground state.", "In our tests on five chlorides and bromides, the gap in r²SCAN with a U was up to 1.5 eV too narrow. We have tested no fluoride, whose gap may be several eV too narrow.", "r²SCAN+U can choose the wrong magnetic order, or give one to a crystal that really has none."], "caution": "The crystal's structure or ground state is in some doubt; see the notes after the results.", "values": {"electronic_permittivity": 2.46, "refractive_index": 1.57, "principal_refractive_indices": [1.567, 1.569, 1.569], "birefringence": 0.002, "reflectance_below_the_gap": 0.049, "electronic_polarisability_Å3_per_formula_unit": 11.5, "electronic_permittivity_tensor": [[2.46, 0, 0], [0, 2.46, 0], [0, 0, 2.46]], "born_charges_e": [{"site": "In", "mean": 1.71, "tensor": [[1.42, 0, 0], [0, 1.42, 0], [0, 0, 2.29]]}, {"site": "Ga", "mean": 3.12, "tensor": [[3.27, 0, 0], [0, 3.27, 0], [0, 0, 2.82]]}, {"site": "V", "mean": 2.06, "tensor": [[2.26, 0, 0], [0, 2.26, 0], [0, 0, 1.66]]}, {"site": "F", "mean": -1.15, "tensor": [[-1.18, -0.09, 0.22], [-0.13, -1.14, -0.44], [0.21, -0.43, -1.13]]}]}, "structure": {"cell": {"a": 5.356, "c": 5.915}, "sites": [["In", "1a", 0, 0, 0], ["Ga", "1d", "1/3", "2/3", 0.5], ["V", "1f", "2/3", "1/3", 0.5], ["F", "6l", 0.0262, 0.384, 0.3212]], "relaxed_in": "r²SCAN+U (U = 1 eV on V)", "starting_structure": "a calculated one from the Alexandria database"}, "ground_state": {"method": "r²SCAN+U", "program": "dft", "energy_above_hull_meV_per_atom": 40, "magnetic_order": "antiferromagnetic", "kind_of_order_is_decided_in_this_method": false}, "notes_on_the_results": {"notes": ["The remaining notes are on the crystal's structure and ground state.", "The magnetic order is undecided, since the lowest states are too close to rank with confidence.", "The gap depends on the order: in r²SCAN+U and on the same k-points, another state, with a net moment of 3.0 μB per formula unit, has a gap that is 0.07 eV narrower."]}, "run_times": {"this_property": ["HSE06 single point (18 atoms, 18 k-points, spin-polarised): 36 s on 16 vCPUs (AMD EPYC).", "HSE06 DFPT permittivity and Born charges with their ground state (18 atoms, 18 k-points, further k-points of its own for the field's response, spin-polarised): 2.8 min on 32 vCPUs (AMD EPYC).", "Together these used 1.7 vCPU-hours."]}}